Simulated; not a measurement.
{"formula": "Ru3Ir", "space_group": "P6_3/mmc", "property": "plasma frequency and Fermi velocity", "method": {"name": "r²SCAN", "program": "The DFT code and BoltzTraP2 26.3.1", "known_error": "In our tests on 28 metals, its plasma frequencies missed the measured ones by 13% in the median and were mostly too high, most of all in the magnets Fe and FeSn, at 1.7 and 2.6 times the measured."}, "notes": ["BoltzTraP2 interpolated the bands from 976 irreducible k-points. The sums over the Fermi surface are at 300 K, without spin–orbit coupling. The plasma frequency is Drude's, unscreened. All electrons are taken to have one mean free path λ, which isn't calculated. Correlations that make electrons heavier are left out."], "values": {"plasma_frequency_eV": 8.12, "rms_fermi_velocity_1e5_m_per_s": 6.72, "resistivity_times_mean_free_path_1e-16_ohm_m2": 5.2, "lowest_plasma_frequency_eV": 7.88, "highest_plasma_frequency_eV": 8.58, "resistivity_times_mean_free_path_along_best_axis_1e-16_ohm_m2": 4.45, "resistivity_times_mean_free_path_along_worst_axis_1e-16_ohm_m2": 5.68}, "structure": {"cell": {"a": 5.425, "c": 4.285}, "sites": [["Ru", "6h", 0.8342, 0.6684, 0.25], ["Ir", "2c", "1/3", "2/3", 0.25]], "relaxed_in": "r²SCAN", "starting_structure": "a calculated one from the Materials Project"}, "ground_state": {"method": "r²SCAN", "program": "dft", "energy_above_hull_meV_per_atom": 0, "magnetic_order": "none"}, "notes_on_the_results": {"notes": ["The plasma frequency is 7.88 eV in the ab plane and 8.58 along c, with a root mean square of 8.12.", "The resistivity times λ is 5.68 × 10⁻¹⁶ Ω m² in the ab plane and 4.45 along c, with a harmonic mean of 5.20."]}, "run_times": {"this_property": ["r²SCAN single point with band energies, 2 runs (8 atoms, 576 k-points): 11 s (bands at 72 k-points) and 20 s (bands at 152 k-points) on 4 vCPUs (AMD EPYC).", "r²SCAN single point with band energies, 5 runs (8 atoms, 576 k-points): from 8 s (bands at 320 k-points) to 18 s (bands at 976 k-points) on 16 vCPUs, summing to 63 s.", "BoltzTraP2, band interpolation and Boltzmann transport, 4 runs (8 atoms): from 22 s (11 bands, 72 irreducible k-points) to 36 s (12 bands, 396 irreducible k-points) on 4 vCPUs (Intel Xeon), summing to 1.9 min.", "Together these used 27 vCPU-minutes."]}}